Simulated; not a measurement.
{"formula": "CsPdHCl6", "space_group": "P-1", "property": "electric field gradients and quadrupole couplings", "method": {"name": "r²SCAN+rVV10", "program": "dft", "known_error": "In our tests on 74 crystals, 83 quadrupole couplings of various elements lay typically 10% from the measured ones, and within 25% four times in five, though small ones can be far off."}, "notes": ["The gradients are for atoms at rest. Vzz is the tensor's principal value of largest size. A coupling is the size of eQVzz/h, for the isotope's tabulated quadrupole moment Q (Stone, IAEA, INDC(NDS)-0833, 2021). A site's number counts its element's sites in the structure's order.", "Our tests had no ²H.", "The remaining notes are on the crystal's structure and ground state.", "In our tests on compounds of Rh, Ir, Pd, Pt or Au with oxygen or a halogen, the gap in r²SCAN+rVV10 was typically 30 to 50% narrower than HSE06's, which may itself be too wide."], "caution": "Some of these results are doubtful; see the notes after them.", "values": {"sites": {"Cs": {"Vzz_1e21_V_per_m2": 5.31, "asymmetry": 0.51, "isotope": "133Cs", "quadrupole_coupling_size_MHz": 0.44, "highest_NQR_line_MHz": 0.092}, "Pd": {"Vzz_1e21_V_per_m2": null}, "H": {"Vzz_1e21_V_per_m2": 0.53, "asymmetry": 0.34, "isotope": "2H", "quadrupole_coupling_size_MHz": 0.036, "highest_NQR_line_MHz": 0.03}, "Cl1": {"Vzz_1e21_V_per_m2": 29.0, "asymmetry": 0.03, "Vzz_axis": "towards a neighbouring Pd", "isotope": "35Cl", "quadrupole_coupling_size_MHz": 57.2, "highest_NQR_line_MHz": 28.6}, "Cl2": {"Vzz_1e21_V_per_m2": -21.3, "asymmetry": 0.8, "Vzz_axis": "at 90° to the line to its nearest atom, an H", "isotope": "35Cl", "quadrupole_coupling_size_MHz": 42.1, "highest_NQR_line_MHz": 23.2}, "Cl3": {"Vzz_1e21_V_per_m2": 29.3, "asymmetry": 0.1, "Vzz_axis": "towards a neighbouring Pd", "isotope": "35Cl", "quadrupole_coupling_size_MHz": 57.9, "highest_NQR_line_MHz": 29.0}}}, "structure": {"cell": {"a": 5.938, "b": 6.181, "c": 6.386, "alpha": 77.5, "beta": 77.07, "gamma": 92.42}, "sites": [["Cs", "1a", 0, 0, 0], ["Pd", "1h", 0.5, 0.5, 0.5], ["H", "1g", 0, 0.5, 0.5], ["Cl", "2i", 0.2732, 0.5528, 0.8291], ["Cl", "2i", 0.1736, 0.3313, 0.4314], ["Cl", "2i", 0.42, 0.8431, 0.3101]], "relaxed_in": "r²SCAN+rVV10", "starting_structure": "a calculated one from the Alexandria database"}, "ground_state": {"method": "r²SCAN+rVV10", "program": "dft", "energy_above_hull_meV_per_atom": 45, "magnetic_order": "none"}, "notes_on_the_results": {"notes": ["In 10²¹ V/m², Vzz comes out as +6.95 (asymmetry 0.17) at Pd. That isn't given as a value, since it's what is left of large parts that cancel, on which our codes have disagreed.", "By Löwdin's projections, Cl1's p orbital along the axis of Vzz holds 1.48 electrons, and the two across it 1.93 each on average; Cl2's p orbital along the axis of Vzz holds 1.95 electrons, and the two across it 1.61 each on average; Cl3's p orbital along the axis of Vzz holds 1.48 electrons, and the two across it 1.94 each on average. These counts move charge from anions to cations, so they compare only between sites with like neighbours, and to about 0.03 electron. In our tests such counts followed large changes of a gradient, but not always those of about 10%.", "Where the asymmetry is near 1, Vzz's sign and axis say little.", "The remaining notes are on the crystal's structure and ground state.", "The crystal's relaxation moved far from the starting structure."]}, "run_times": {"this_property": ["r²SCAN+rVV10 single point with electric field gradients (9 atoms, 180 k-points): 13 s on 16 vCPUs (Intel Xeon).", "r²SCAN+rVV10 single point (9 atoms, 180 k-points): 13 s on 16 vCPUs (Intel Xeon).", "Together these used 6.9 vCPU-minutes."]}}